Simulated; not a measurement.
{"formula": "CrCo3Ir12", "space_group": "P4/mmm", "property": "relaxed structure and formation energy", "method": {"name": "r²SCAN", "program": "dft", "known_error": "On magnetic metals in our tests, it missed measured formation enthalpies by 0.08 eV per atom and volumes by 2% on average. Its competing phases and elements may have used any of our builds. Put on one zero, their energies agreed within 0.13 meV per atom in nine of ten, but about one magnetic run in fifty ended in another state."}, "notes": ["A learned potential took the relaxation's first steps, and DFT finished it. No distortion of lower symmetry was looked for, except any that an order of spins or orbitals brings, so the crystal may be unstable against one.", "The values with spin–orbit coupling rest on a further run, with no atom moved and the spins started along c. All the others leave it out.", "The hull is built from a list of measured and predicted phases of these elements, in the same method. Most of those were relaxed by a learned potential and then loosely by DFT, which in a few left the potential's cell as it was.", "In our tests the cohesive energies of 22 transition metals missed by 0.4 eV per atom on average, and a compound carries its elements' errors in proportion.", "The states at the Fermi level are averaged over about 0.1 eV.", "A label such as Co1 counts that element's sites, in the structure's order.", "The formation energy is relative to antiferromagnetic bcc Cr, ferromagnetic fcc Co (lower in r²SCAN than its usual form) and fcc Ir.", "Our list of phases has no other structure of this formula, so none was compared.", "r²SCAN puts the magnetic metals Cr, Fe and Co too low in energy beside many of their compounds, so one that has been made can seem unstable, most of all where that element is among its competing phases. In our tests, the formation energies of CoSb, Co₂P, Zr₂Co, HfCo₂, FeGe, FeSi and Cr₃Si lay about 0.1 to 0.2 eV per atom above measured ones, but those of Pt's alloys with Cr or Fe (CrPt₃, FePt, FePt₃ and Fe₃Pt) lay about as far below.", "r²SCAN can give a metal moments that are too large, or that the real one lacks, and can choose the wrong order."], "values": {"formation_energy_eV_per_atom": -0.03, "energy_above_hull_meV_per_atom": 40, "cohesive_energy_eV_per_atom": 6.48, "band_gap_eV": 0.0, "states_at_fermi_level_per_eV_per_atom": 0.9, "unenhanced_sommerfeld_coefficient_mJ_per_K2_per_mol_of_atoms": 2.13, "density_g_per_cm3": 19.36, "volume_Å3_per_atom": 13.59, "magnetic_order": "ferrimagnetic", "kind_of_order_is_decided_in_this_method": true, "net_moment_μB_per_formula_unit": 1.44, "formation_energy_with_spin_orbit_eV_per_atom": -0.037, "band_gap_with_spin_orbit_eV": 0.0, "states_at_fermi_level_with_spin_orbit_per_eV_per_atom": 0.93, "dimensions_of_bonding": 3, "is_polar": false, "nearest_neighbours_Å": {"Co–Ir": 2.64, "Cr–Ir": 2.68, "Ir–Ir": 2.68}, "neighbours": {"Cr": "12 Ir at 2.68 Å [cuboctahedron]", "Co1 and Co2": "12 Ir at 2.64 to 2.72 Å [cuboctahedron]", "Ir1": "4 Cr at 2.68 Å and 8 Ir at 2.68 Å [cuboctahedron]", "Ir2, Ir3 and Ir5": "8 Ir at 2.68 to 2.69 Å and 4 Co at 2.64 to 2.68 Å [cuboctahedron]", "Ir4": "8 Ir at 2.68 Å, 2 Cr at 2.68 Å and 2 Co at 2.72 Å [cuboctahedron]"}, "shortest_distances_of_other_pairs_Å": {"Co–Co": 3.73, "Cr–Cr": 3.79, "Cr–Co": 3.85}, "lowest_mixture_of_other_formulas": [{"formula": "CrIr7", "space_group": "Fm-3m", "share_of_atoms": 0.5, "formation_energy_eV_per_atom": -0.14, "structure_is_from": "Alexandria"}, {"formula": "Ir", "share_of_atoms": 0.312}, {"formula": "Co", "share_of_atoms": 0.188}], "energy_above_that_mixture_meV_per_atom": 40}, "structure": {"cell": {"a": 3.788, "c": 15.158}, "sites": [["Cr", "1a", 0, 0, 0], ["Co", "1b", 0, 0, 0.5], ["Co", "2g", 0, 0, 0.2538], ["Ir", "1c", 0.5, 0.5, 0], ["Ir", "1d", 0.5, 0.5, 0.5], ["Ir", "2h", 0.5, 0.5, 0.2497], ["Ir", "4i", 0, 0.5, 0.125], ["Ir", "4i", 0, 0.5, 0.3753]], "relaxed_in": "r²SCAN", "before_relaxation": {"source": "a calculated one from the Alexandria database", "space_group": "P4/mmm", "cell": {"a": 3.799, "c": 15.244}, "sites": [["Cr", "1a", 0, 0, 0], ["Co", "1b", 0, 0, 0.5], ["Co", "2g", 0, 0, 0.2546], ["Ir", "1c", 0.5, 0.5, 0], ["Ir", "1d", 0.5, 0.5, 0.5], ["Ir", "2h", 0.5, 0.5, 0.2496], ["Ir", "4i", 0, 0.5, 0.1238], ["Ir", "4i", 0, 0.5, 0.3752]]}}, "run_times": {"relaxation_and_ground_state": ["The learned potential PET-OMat, first guess at the structure, which DFT may not use (16 atoms): 7 s on 4 vCPUs (AMD EPYC).", "r²SCAN single point, 2 runs (16 atoms): 15 s (36 k-points, spin-polarised) and 23 s (256 k-points, light settings) on 4 vCPUs (Intel Xeon).", "r²SCAN single point, 23 runs (spin-polarised): from 14 s (16 atoms, 256 k-points, light settings) to 73 s (32 atoms, 128 k-points, light settings) on 16 vCPUs (Intel Xeon), summing to 15 min.", "r²SCAN relaxation, 3 runs (16 atoms, spin-polarised): from 22 s (196 k-points, 5 steps) to 2.1 min (972 k-points, 3 steps) on 16 vCPUs, summing to 2.9 min.", "r²SCAN single point with band energies (16 atoms, 972 k-points, bands at 111 k-points, spin-polarised): 1.9 min on 16 vCPUs (Intel Xeon).", "r²SCAN single point with density of states (16 atoms, 98 k-points, 784-point k-mesh for the density of states, spin-polarised): 25 s on 16 vCPUs (Intel Xeon).", "r²SCAN+SOC single point with density of states (16 atoms, 98 k-points, 784-point k-mesh for the density of states): 82 s on 16 vCPUs (Intel Xeon).", "Together these used 5.7 vCPU-hours."]}}